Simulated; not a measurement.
{"formula": "TiFe3Co4", "space_group": "Pmmm", "property": "electric field gradients and quadrupole couplings", "method": {"name": "r²SCAN", "program": "dft", "known_error": "In our tests on 74 crystals, none a known magnet or with a U, 83 quadrupole couplings lay typically 10% from the measured ones, but small ones can be far off, and in four salts with nearly degenerate d orbitals Fe's Mössbauer splittings were mostly 1.6 to 3 times too large."}, "notes": ["The gradients are for atoms at rest. Vzz is the tensor's principal value of largest size. A coupling is the size of eQVzz/h, for the isotope's tabulated quadrupole moment Q (Stone, IAEA, INDC(NDS)-0833, 2021). A site's number counts its element's sites in the structure's order.", "The gradients are those of the magnetic state, whose order, uneven filling of the orbitals or slight distortion can give a site a gradient or an asymmetry that the structure's symmetry forbids. Where it makes a site's atoms differ, the largest is given. An NQR line leaves out the hyperfine field of that order, which would split it.", "The remaining notes are on the crystal's structure and ground state.", "r²SCAN puts the magnetic metals Cr, Fe and Co too low in energy beside many of their compounds, so one that has been made can seem unstable, most of all where that element is among its competing phases.", "r²SCAN can give a metal moments that are too large, or that the real one lacks, and can choose the wrong order."], "caution": "Some of these results are doubtful; see the notes after them.", "values": {"sites": {"Ti": {"Vzz_1e21_V_per_m2": -0.35, "asymmetry": 0.64, "isotope": "49Ti", "quadrupole_coupling_size_MHz": 2.1, "highest_NQR_line_MHz": 0.43}, "Fe1": {"Vzz_1e21_V_per_m2": 0.46, "asymmetry": 0.79}, "Fe2": {"Vzz_1e21_V_per_m2": 0.53, "asymmetry": 0.1}, "Co1": {"Vzz_1e21_V_per_m2": -2.01, "asymmetry": 0.52, "Vzz_axis": "along c", "isotope": "59Co", "quadrupole_coupling_size_MHz": 20.4, "highest_NQR_line_MHz": 4.26}, "Co2": {"Vzz_1e21_V_per_m2": 0.51, "asymmetry": 0.24, "Vzz_axis": "along a", "isotope": "59Co", "quadrupole_coupling_size_MHz": 5.23, "highest_NQR_line_MHz": 1.11}, "Co3": {"Vzz_1e21_V_per_m2": -0.98, "asymmetry": 0.09, "Vzz_axis": "along b", "isotope": "59Co", "quadrupole_coupling_size_MHz": 10.0, "highest_NQR_line_MHz": 2.14}}}, "structure": {"cell": {"a": 2.888, "b": 4.049, "c": 8.126}, "sites": [["Ti", "1a", 0, 0, 0], ["Fe", "1c", 0, 0, 0.5], ["Fe", "2r", 0, 0.5, 0.2535], ["Co", "1f", 0.5, 0.5, 0], ["Co", "1h", 0.5, 0.5, 0.5], ["Co", "2s", 0.5, 0, 0.2568]], "relaxed_in": "r²SCAN", "starting_structure": "a calculated one from the Alexandria database"}, "ground_state": {"method": "r²SCAN", "program": "dft", "energy_above_hull_meV_per_atom": 25, "magnetic_order": "ferromagnetic"}, "notes_on_the_results": {"notes": ["By Löwdin's projections, Co1's d orbitals hold 7.80 electrons, and dxy + dx²−y² − (dxz + dyz)/2 − dz² is +0.02, with z along the axis of Vzz; Co2's d orbitals hold 7.77 electrons, and dxy + dx²−y² − (dxz + dyz)/2 − dz² is +0.02, with z along the axis of Vzz; Co3's d orbitals hold 7.78 electrons, and dxy + dx²−y² − (dxz + dyz)/2 − dz² is +0.01, with z along the axis of Vzz. These counts move charge from anions to cations, so they compare only between sites with like neighbours, and to about 0.03 electron. A positive imbalance makes Vzz more positive, but uneven p orbitals, which aren't counted, often outweigh it.", "At Ti, Fe1 and Fe2, a coarser mesh of k-points may change the gradient by up to a quarter, or by 0.04 × 10²¹ V/m² where it is small."]}, "run_times": {"this_property": ["r²SCAN single point with electric field gradients, 2 runs (8 atoms, spin-polarised): 70 s (1,980 k-points) and 1.7 min (3,920 k-points) on 16 vCPUs (AMD EPYC).", "r²SCAN single point (8 atoms, 900 k-points, spin-polarised): 34 s on 16 vCPUs (AMD EPYC).", "Together these used 55 vCPU-minutes."]}}